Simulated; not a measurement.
{"formula": "Mg2NbVO6", "space_group": "R3", "property": "surface energy and band edges", "of": {"face": "(0 1 -1 5)", "terminations": ["half a plane of O, with O at 0.27 Å and Mg at 0.68 Å beneath it as cut", "half a plane of O, with VO at 0.39 Å beneath it as cut"]}, "method": {"name": "r²SCAN+U (U = 1 eV on V) on a slab", "program": "dft"}, "notes": ["The cut leaves half of one plane on each side, and a face that ends in a whole plane can have very different values.", "The slab's two sides differ, so its energy and stress are their means, and any pair of numbers is in the order of the terminations.", "In the slab, the orbitals that have a U started from the crystal's own filling. The free atoms were slightly shaken. The outer ions' other fillings weren't searched, and one may lie lower.", "The slab is bare and stoichiometric. A learned potential (PET-OMat) chose its cut and starting positions, from which r²SCAN+U relaxed it, with its middle held.", "The remaining notes are on the crystal's structure and ground state.", "In our tests on oxides, the gap in r²SCAN with a U missed measured ones by 0.5 eV on average, and was about as often too wide as too narrow.", "r²SCAN+U can choose the wrong magnetic order, or give one to a crystal that really has none."], "caution": "Some of these results are doubtful; see the notes after them.", "values": {"mean_surface_energy_J_per_m2": null, "ionisation_energy_eV": null, "electron_affinity_eV": null}, "structure": {"cell": {"a": 5.138, "c": 13.877}, "sites": [["Mg", "3a", 0, 0, 0], ["Mg", "3a", 0, 0, 0.4945], ["Nb", "3a", 0, 0, 0.2069], ["V", "3a", 0, 0, 0.7071], ["O", "9b", 0.0396, 0.3485, 0.2728], ["O", "9b", 0.042, 0.6856, 0.7743]], "relaxed_in": "r²SCAN+U (U = 1 eV on V)", "starting_structure": "a calculated one from the Alexandria database", "slab": {"atoms": 100, "thickness_A": 11.8, "surface_cell": {"a": 9.11, "b": 10.28, "gamma": 73.6}}}, "ground_state": {"method": "r²SCAN+U", "program": "dft", "energy_above_hull_meV_per_atom": 39, "magnetic_order": "antiferromagnetic"}, "notes_on_the_results": {"notes": ["The slab, or the cell that it's set against, may not have kept the crystal's state of spins and orbitals, since the slab has under a quarter of that cell's gap. So its figures are unreliable, and none is given as a value.", "The cut breaks 11.1 Mg–O (2.06 to 2.21 Å), 5.6 Nb–O (1.93 to 2.07 Å) and 5.6 V–O (1.97 to 2.11 Å) bonds per nm², for the two new faces together."], "on_the_method": {"known_error": "None applies, since it gives no value."}}, "run_times": {"this_property": ["The learned potential PET-OMat, first guess at the structure, which DFT may not use (20 atoms): 11 s on 4 vCPUs (AMD EPYC).", "The learned potential PET-OMat, screening and relaxations of candidate slabs, 7 runs: from 11 s (at most 96 atoms) to 6.2 min (at most 200 atoms, 6 faces) on 16 vCPUs, summing to 23 min.", "r²SCAN+U single point, 28 runs (spin-polarised): from 13 s (20 atoms, 72 k-points) to 41 min (100 atoms, 60 k-points, cell with vacuum) on 16 vCPUs, summing to 3.6 h.", "r²SCAN+U single point, 2 runs (160 atoms, 36 k-points, spin-polarised, cell with vacuum): 49 min each on 32 vCPUs (Intel Xeon).", "r²SCAN+U single point, out of memory (100 atoms, 77 k-points, spin-polarised, cell with vacuum): 32 s on 32 vCPUs (AMD EPYC).", "r²SCAN+U relaxation in a fixed cell, 7 runs (spin-polarised): from 55 s (20 atoms, 66 k-points, 5 steps) to 33 min (160 atoms, 9 k-points, cell with vacuum, 11 steps) on 16 vCPUs, summing to 63 min.", "r²SCAN+U single point with band energies (160 atoms, 12 k-points, bands at 14 k-points, spin-polarised, cell with vacuum): 15 min on 16 vCPUs (Intel Xeon).", "r²SCAN+U single point with band energies (20 atoms, 32 k-points, bands at 1 k-point, spin-polarised): 43 s on 4 vCPUs (Intel Xeon).", "HSE06 single point with band energies (20 atoms, 32 k-points, bands at 5 k-points, spin-polarised): 1.7 min on 16 vCPUs (AMD EPYC).", "Together these used 137 vCPU-hours.", "These runs were for 7 cuts of its faces together."]}}